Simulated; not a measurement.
{"material": "amorphous Ti₈₅Sc₁₀Zr₅ oxide", "nominal_atomic_percent": {"O": 66.1, "Sc": 3.39, "Ti": 28.81, "Zr": 1.69}, "how_its_cells_were_made": "The learned potential PET-MAD-S 1.6 cooled 6 melts of about 100 atoms (starting temperature 2800 to 3300 K) at 62 to 73 K/ps, with its pressure corrected to DFT's, to 45% of their starting temperature, and then to 300 K in a few ps. VASP, in r²SCAN+rVV10 without spin, then relaxed each glass's atoms and volume at 0 K. Springs kept the hot anions from pairing. So fast a quench leaves more disorder than a real glass has, and the composition may really crystallise or unmix.", "cell": "Number 1 of 5. One cell's values scatter about the glass's.", "atoms_in_the_cell": {"O": 66, "Sc": 4, "Ti": 29, "Zr": 1}, "structure": {"method": "A learned potential's quench, last relaxed in r²SCAN+rVV10 by our DFT code.", "cubic_cell_side_angstrom": 10.528, "positions_angstrom": {"O": [[7.45, 7.34, 9.92], [2.28, 5.29, 0.97], [10.27, 5.99, 0.83], [2.62, 0.36, 3.01], [0.42, 9.83, 6.71], [8.3, 0.7, 0.52], [4.23, 3.72, 8.45], [9.61, 2.24, 4.31], [6.14, 0.78, 6.83], [9.69, 7.96, 4.7], [6.63, 4.54, 4.03], [4.48, 8.34, 9.85], [9.57, 2.89, 9.79], [8.71, 1.45, 7.46], [1.17, 6.33, 5.74], [7.18, 2.52, 1.85], [2.42, 9.59, 8.3], [3.01, 0.12, 0.31], [0.9, 7.47, 8.36], [1.85, 4.93, 8.06], [2.16, 2.74, 9.94], [7.52, 4.61, 10.43], [1.24, 3.68, 4.26], [4.8, 4.2, 0.5], [6.55, 2.38, 9.26], [3.85, 5.18, 3.67], [3.94, 0.17, 5.53], [3.54, 6.02, 9.44], [8.47, 4.93, 2.3], [9.48, 8.98, 0.68], [4.24, 1.03, 8.78], [3.4, 8.65, 2.31], [2.12, 1.54, 7.46], [4.75, 8.11, 4.7], [7.61, 4.19, 7.61], [0.6, 0.52, 1.51], [5.18, 2.84, 6.11], [1.4, 6.36, 3.26], [3.08, 4.38, 5.99], [8.86, 6.64, 7.17], [5.95, 6.44, 1.83], [6.47, 9.57, 0.99], [9.99, 2.87, 1.67], [8.05, 10.23, 3.06], [8.32, 9.83, 5.87], [5.91, 5.91, 8.53], [1.87, 8.11, 0.19], [10.3, 3.89, 6.87], [5.22, 5.54, 6.16], [10.33, 10.41, 3.81], [2.48, 2.68, 2.07], [0.75, 8.44, 2.5], [6.7, 8.37, 7.0], [1.51, 1.36, 5.15], [8.99, 9.31, 8.56], [2.19, 9.01, 4.94], [3.79, 7.31, 7.3], [5.27, 0.16, 3.3], [6.71, 10.11, 9.09], [0.5, 0.45, 9.44], [7.17, 1.62, 4.4], [8.34, 7.59, 2.56], [9.62, 5.21, 9.05], [4.56, 2.54, 3.81], [7.07, 7.0, 4.87], [5.21, 1.43, 0.97]], "Sc": [[5.47, 6.59, 10.4], [8.14, 3.29, 3.42], [5.01, 10.27, 10.19], [1.52, 3.08, 6.33]], "Ti": [[5.47, 1.28, 5.06], [7.93, 9.05, 10.21], [7.75, 5.8, 8.55], [2.15, 0.05, 6.2], [2.19, 5.15, 4.43], [9.04, 3.19, 8.0], [3.12, 4.31, 10.26], [0.33, 9.32, 8.37], [3.91, 5.3, 7.58], [9.93, 1.37, 0.33], [2.94, 7.91, 8.94], [7.21, 6.21, 2.99], [5.31, 2.22, 7.93], [3.84, 1.65, 2.33], [9.32, 4.44, 0.6], [9.44, 8.97, 2.49], [8.86, 0.56, 4.59], [1.24, 6.73, 1.37], [7.66, 10.47, 7.54], [2.31, 1.09, 9.28], [6.33, 3.19, 0.33], [8.24, 7.85, 5.91], [0.33, 5.79, 7.7], [3.86, 9.44, 3.9], [2.04, 9.61, 1.5], [6.8, 0.55, 1.98], [5.4, 7.4, 6.19], [4.96, 4.25, 4.73], [0.92, 7.73, 4.52]], "Zr": [[0.86, 1.79, 3.18]]}}, "density": {"method": "The volume that VASP's r²SCAN+rVV10 gave after the learned potential's quench.", "known_error": "It was 4% from the measured density (root mean square) in 45 oxide glasses and dense films.", "g_per_cm3": 3.86}, "thermal_conductivity": {"method": "Calculated by the harmonic theory of Allen and Feldman, in r²SCAN+rVV10 without spin, by our plane-wave PAW DFT code. That relaxed the cell's atoms again at its volume, to 0.003 eV/Å, and found its force constants by perturbation theory, at 500 eV and Γ. They were interpolated to 4×4×4 wavevectors, with the long-ranged forces of the Born charges. A mode's diffusivity sums its couplings to the others by the heat flux, and we gave that sum's delta function a Gaussian's standard deviation of 1.2 meV, which is four spacings of the lower half of the modes. The modes have Bose–Einstein statistics, and the structure is frozen at every temperature. Anharmonicity, the long free paths of sound waves, any electrons' heat and a film's interfaces are left out.", "known_error": "It usually reads low, and it failed its check on films. For about 55 bulk oxide glasses at room temperature, it gave a median 0.8 of the measured value, and 0.65 to 1.1 for eight in ten. About a quarter of those were measured as diffusivities, which we multiplied by our own heat capacities. For 19 oxide and nitride films the median was 0.8 too, but that range was 0.5 to 1.6, and it predicted the changes between one laboratory's films no better than assuming none. In–Zn and In–Ga–Zn oxides read 0.45 to 0.75, and no oxide of Hf or Zr could be checked. Other temperatures are nearly unchecked, and the cold values can be much lower still, as Si₃N₄'s was at 100 K.", "at_300_k_w_per_m_k": 1.17, "along_x_y_and_z_at_300_k_w_per_m_k": [1.18, 1.2, 1.13], "by_temperature_w_per_m_k": {"100 K": 0.527, "150 K": 0.774, "200 K": 0.952, "250 K": 1.08, "300 K": 1.17, "400 K": 1.28, "500 K": 1.35, "600 K": 1.39}}, "dielectric_response": {"method": "Perturbation theory in r²SCAN+rVV10 by our DFT code, on a shifted 2×2×2 mesh, with the ions' part from the harmonic modes at Γ. One soft mode can dominate that part in a cell.", "known_error": "These weren't themselves checked against measurements. In 356 oxide cells both constants were a median 2% above those of a method in VASP, whose static constant erred by about 25% against measured oxides. That one was 1.6 to 1.8 times too high for five of nine films with much La or Zr, and only 0.4 to 0.6 of the four highest measured constants, those of Nb₂O₅, SrTa₂O₆, LaLuO₃ and a bismuth borate.", "electronic_dielectric_constant": 5.24, "static_dielectric_constant": 30.4, "mean_born_charges_e": {"O": -2.62, "Sc": 4.0, "Ti": 5.21, "Zr": 5.75}}, "notes_on_the_results": {"remarks": ["One melt gave no relaxation. The relaxation stalled."]}, "run_times": ["r²SCAN+rVV10 relaxation, perturbation theory with a field and Allen–Feldman sums in our DFT code (100 atoms): 560 s on 16 vCPUs (AMD EPYC)."]}